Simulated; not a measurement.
{"formula": "C20H20Cu5N6O14", "space_group": "P-1", "property": "effective masses", "method": {"name": "r²SCAN+rVV10 without spin–orbit coupling or phonons, as the bare bands' conductivity masses, averaged over each edge's carriers at 300 K", "program": "The DFT code and BoltzTraP2 26.3.1"}, "notes": ["A carrier's mass is the harmonic mean over directions.", "The distance to the next band is the least at one k-point, among the states within 0.1 eV of the edge.", "A density-of-states mass is that of one band with both spins which would hold as many carriers.", "The moments are held in their order, which a real crystal may have lost at 300 K. Another order, even of nearly the same energy, can halve or double a heavy mass.", "Values are capped at 50 mₑ. A heavier mass is only rough, and the interpolation's noise can make it far too light.", "Coordinates of k are in the reciprocal axes of the conventional cell.", "The remaining notes are on the crystal's structure and ground state.", "r²SCAN binds monovalent Cu in oxides too weakly against divalent Cu and the metal, by about 0.1 eV for each Cu atom in our test against measurement. So it makes Cu₂O unstable against CuO and Cu, though the real one is stable.", "Without a U, the gap in r²SCAN+rVV10 of a compound with moments on an open d shell can be several times too narrow.", "r²SCAN+rVV10 can choose the wrong magnetic order, or give one to a crystal that really has none."], "caution": "Some of these results are doubtful; see the notes after them.", "values": {"electron_mass_mₑ": 33, "electron_masses_by_direction_mₑ": {"along [110]": 13, "at 14° from [1−11]": "over 50", "at 11° from [011]": "over 50"}, "electron_mass_within_layers_mₑ": 23, "electron_density_of_states_mass_mₑ": 8.4, "effective_density_of_conduction_states_at_300_K_per_cm3": 6.1e+20, "conduction_bottom_at": "zone-boundary point k = (0.5, 0, 0)", "distance_to_the_next_conduction_band_of_its_spin_eV": 0.06, "distance_to_the_conduction_bottom_of_the_other_spin_eV": 0.46, "hole_mass_mₑ": "over 50", "hole_masses_by_direction_mₑ": {"at 8° from [110]": "over 50", "at 13° from [1−10]": "over 50", "at 10° from the normal to the ab plane": "over 50"}, "hole_mass_within_layers_mₑ": "over 50", "hole_density_of_states_mass_mₑ": 15, "effective_density_of_valence_states_at_300_K_per_cm3": 1.4e+21, "valence_top_at": "zone-boundary point k = (0.5, 0, −0.5)", "distance_to_the_next_valence_band_of_its_spin_eV": 0.06, "distance_to_the_valence_top_of_the_other_spin_eV": 0.08}, "structure": {"cell": {"a": 8.267, "b": 8.166, "c": 10.127, "alpha": 114.1, "beta": 94.03, "gamma": 94.68}, "sites": [["Cu", "1a", 0, 0, 0], ["Cu", "2i", 0.2121, 0.2581, 0.8753], ["Cu", "2i", 0.3837, 0.6535, 0.0124], ["C", "2i", 0.0093, 0.7132, 0.6637], ["C", "2i", 0.0336, 0.416, 0.284], ["C", "2i", 0.0978, 0.2607, 0.436], ["C", "2i", 0.095, 0.5398, 0.8027], ["C", "2i", 0.1888, 0.5166, 0.3282], ["C", "2i", 0.2481, 0.3664, 0.4854], ["C", "2i", 0.258, 0.6369, 0.2616], ["C", "2i", 0.2932, 0.493, 0.4314], ["C", "2i", 0.3372, 0.07, 0.1735], ["C", "2i", 0.4863, 0.1598, 0.1733], ["O", "2i", 0.0125, 0.1338, 0.8836], ["O", "2i", 0.0923, 0.3749, 0.7768], ["O", "2i", 0.1996, 0.6686, 0.8875], ["O", "2i", 0.2301, 0.5784, 0.1229], ["O", "2i", 0.3319, 0.0115, 0.6307], ["O", "2i", 0.3497, 0.7783, 0.341], ["O", "2i", 0.4268, 0.3656, 0.8708], ["N", "2i", 0.2336, 0.0811, 0.0698], ["N", "2i", 0.3146, 0.1709, 0.0081], ["N", "2i", 0.4671, 0.2207, 0.069], ["H", "2i", 0.0629, 0.1609, 0.477], ["H", "2i", 0.0724, 0.7883, 0.1051], ["H", "2i", 0.1291, 0.791, 0.6984], ["H", "2i", 0.321, 0.9222, 0.5296], ["H", "2i", 0.2992, 0.0037, 0.2409], ["H", "2i", 0.3307, 0.3477, 0.5649], ["H", "2i", 0.4111, 0.5744, 0.4677], ["H", "2i", 0.3987, 0.8202, 0.7622], ["H", "2i", 0.4447, 0.0651, 0.6478], ["H", "2i", 0.4492, 0.3354, 0.7718]], "relaxed_in": "r²SCAN+rVV10", "starting_structure": "a measured one from the Crystallography Open Database"}, "ground_state": {"method": "r²SCAN+rVV10", "program": "dft", "energy_above_hull_meV_per_atom": 230, "magnetic_order": "ferrimagnetic", "kind_of_order_is_decided_in_this_method": false}, "notes_on_the_results": {"notes": ["Electrons, whose edge lies at the zone-boundary point k = (0.5, 0, 0): 12.8 mₑ along [110], 110 at 14° from [1−11] and 320 at 11° from [011], with a harmonic mean of 33.2. Within the layers the mass runs from 12.8 mₑ along [110] to 120 along [1−10], with a harmonic mean of 23.2, or 20.4 with the heavier counted as 50. Their density-of-states mass, that of one band with both spins which would hold as many carriers as all their valleys do, is 8.41 mₑ. At the edge's own wavevector, the next band of its spin lies 0.15 eV higher. Among the states within 0.1 eV of the edge, that vertical distance falls to about 0.06 eV. The other spin's edge lies about 0.46 eV higher.", "Holes, whose edge lies at the zone-boundary point k = (0.5, 0, −0.5): 210 mₑ at 8° from [110], 930 at 13° from [1−10] and 2400 at 10° from the normal to the ab plane, with a harmonic mean of 470. Within the layers the mass runs from 210 mₑ at 8° from [110] to 950 at 8° from [1−10], with a harmonic mean of 340. Their density-of-states mass, that of one band with both spins which would hold as many carriers as all their valleys do, is 14.6 mₑ. At the edge's own wavevector, the next band of its spin lies 0.41 eV lower. Among the states within 0.1 eV of the edge, that vertical distance falls to about 0.06 eV. The other spin's edge lies about 0.08 eV lower.", "HSE06 puts the valence top at zone-boundary point k = (0.5, −0.5, 0.5), so the holes' masses may differ from these.", "The gap of these bands, 1.43 eV, is well under HSE06's, 3.85, but HSE06 can overstate the gaps of such compounds, so either may be the nearer.", "The remaining notes are on the crystal's structure and ground state.", "The magnetic order is undecided, since the lowest states are too close to rank with confidence."], "on_the_method": {"known_error": "We have no test on magnets or on bands as narrow as its electrons' and holes', whose masses depend strongly on the functional, and whose real carriers often hop as small polarons."}}, "run_times": {"this_property": ["r²SCAN+rVV10 single point with band energies, 5 runs (65 atoms, 80 k-points, spin-polarised): from 68 s (bands at 1 k-point) to 3.2 min (bands at 320 k-points) on 16 vCPUs (AMD EPYC), summing to 11 min.", "BoltzTraP2, band interpolation and Boltzmann transport (65 atoms, 8 bands, 123 irreducible k-points): 3 s on 4 vCPUs (Intel Xeon).", "Together these used 3.0 vCPU-hours."]}}